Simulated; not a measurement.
{"formula": "CaSe", "space_group": "Fm-3m", "property": "the optical frequencies, with the atoms that move in each", "method": {"name": "lattice dynamics at Γ, starting from the crystal as relaxed in SCAN", "program": "VASP 6.6.1", "run_in": "SCAN", "as_run": ["VASP calculated the vibrations at Γ from displacements in SCAN, for the relaxed crystal."], "in_general": "The harmonic frequencies at the zone centre of the primitive cell are calculated in the ground state's own method and magnetic order, for a metal or an insulator. They leave out the longitudinal shift, anharmonicity and the rest of the zone, so they can't show that a crystal is stable. Against 15 or more crystals' measurements, r²SCAN's and HSE06's highest frequency was typically 2 or 3% off, more if soft. Our DFT code gives the force constants, or VASP the forces on displaced atoms, from which our own scripts take them. The scripts impose the crystal's symmetry and the acoustic sum rule, and find the modes."}, "notes": ["VASP calculated the vibrations at Γ from displacements in SCAN, for the relaxed crystal."], "structure": {"cell": {"a": 5.922}, "sites": [["Ca", "4a", 0, 0, 0], ["Se", "4b", 0.5, 0.5, 0.5]], "relaxed_in": "SCAN", "starting_structure": "a measured one from the Crystallography Open Database"}, "values": {"lowest_optical_vibration_at_Γ_in_cm⁻¹": 181, "highest_vibration_at_Γ_without_the_longitudinal_shift_in_cm⁻¹": 181}, "notes_on_the_results": {"notes": ["Optical vibrations at Γ in cm⁻¹: 181 (×3). Its kinetic energy is 66% Ca and 34% Se. In a polar crystal these are the transverse frequencies.", "Each element's frequency in cm⁻¹, if one of its atoms moved in every primitive cell, all in step, with the other atoms held, as a root mean square over sites and directions: Ca 147 and Se 105. The root mean square of all the frequencies at Γ, with the three acoustic ones as zero, is 128 cm⁻¹."]}, "run_times": {"this_calculation": ["VASP, SCAN forces in one displaced cell for Γ phonons, 2 runs (2 atoms, 6×6×6 k-mesh): 21 to 24 s each on 16 vCPUs."]}}